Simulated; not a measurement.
{"formula": "YGaO3", "space_group": "Pnma", "property": "barrier to an ion's migration", "of": {"ion": "O", "charge": -2, "mechanism": "vacancy", "path": "the easiest that leads in all three directions"}, "method": {"name": "r²SCAN in a supercell, on paths from nudged elastic bands in the learned potential PET-MAD", "program": "The DFT code, with UPET 0.3.1 and ASE 3.30 for the paths", "known_error": "For doubly charged ions in crystals without moments we have compared only four barriers with measurements, which plain r²SCAN missed by 0.1 to 0.3 eV, three of them too low."}, "notes": ["The barrier is the least energy, above the lowest form of one isolated vacancy, at which the hops that were found join into one network in three directions. The energy to make the vacancy, its binding to other defects, and zero-point motion are left out.", "The supercell has 80 atoms and repeats every 10.5 Å, with the crystal's lattice held. The vacancy is made by removing O²⁻, against a uniform background charge, so no polaron goes with it.", "The potential's own figures come from structures that the learned potential PET-MAD relaxed and DFT didn't. The potential was trained on r²SCAN, and has no notion of charge.", "Within one search, any second potential only recalculates the energies, with no atom moved, and its figures aren't given here.", "An element's sites are numbered in the order in which the structure lists them.", "The search follows a limited number of forms and hops, and can miss a lower path.", "Fixed settings of the search for hops, unless a run says otherwise: BFGS relaxes the defect's forms to 0.015 eV/Å or for 150 steps, whichever comes first. Each hop is first relaxed halfway along, in up to 5 of the roomiest ways past the atoms in between. Only hops that may bear on a barrier, and a few more, get a band, by one of those ways. Another way gets one only if its middle lies below that band's top, so a lower way can be missed. A band starts with 5 to 9 images between its ends, and has springs of 1 eV/Å² and the improved tangent. FIRE moves it to 0.3 eV/Å or for 25 steps, and then, with its top image climbing and looser limits for the others, to 0.04 eV/Å or for 80 steps. A band that passes a resting place is split there. A top image that hasn't settled is then moved on its own, by BFGS. A hop is given up if its ends relax to other places, if over 0.12 eV/Å is left on its top image, or if an atom jumps over 2.2 Å between images. In a larger cell BFGS relaxes each form and saddle to 0.01 eV/Å or for 110 steps, with a saddle kept from moving along its band. Any band still running 120 minutes into the search is stopped, and so is any relaxation at 180 minutes.", "Fixed settings of DFT's correction of a hop: it takes up to 10 quasi-Newton steps, which start from the potential's force constants and move no atom over 0.2 Å. They end once the next is predicted to change the energy by under 0.02 eV, or 0.06 after the last that is allowed, and that change is added. A saddle whose first forces reach 0.15 eV/Å (rms) is also tested by a step off it, if any step is left.", "The remaining notes are on the crystal's structure and ground state.", "The gap in r²SCAN is typically 20 to 30% too narrow, by our tests."], "caution": "Some of these results are doubtful; see the notes after them.", "structure": {"cell": {"a": 5.536, "b": 7.545, "c": 5.256}, "sites": [["Y", "4c", 0.0671, 0.25, 0.4821], ["Ga", "4a", 0, 0, 0], ["O", "4c", 0.4651, 0.25, 0.6057], ["O", "8d", 0.197, 0.5543, 0.6952]], "relaxed_in": "r²SCAN", "starting_structure": "a calculated one from the Materials Cloud three-dimensional crystals database, as copied in the data set Massive Atomic Diversity"}, "values": {"barrier_in_all_three_directions_eV": 0.64, "hops_calculated_in_DFT": [{"between": "O2 and O1", "length_Å": 2.76, "saddle_above_the_lowest_form_eV": 0.52}, {"between": "O2 and O2", "length_Å": 2.81, "saddle_above_the_lowest_form_eV": 0.61}, {"between": "O2 and O2", "length_Å": 2.83, "direction": "in the ac plane", "saddle_above_the_lowest_form_eV": 0.64}, {"between": "O2 and O1", "length_Å": 2.77, "saddle_above_the_lowest_form_eV": 0.71}, {"between": "O2 and O1", "length_Å": 2.86, "saddle_above_the_lowest_form_eV": 0.82}, {"between": "O2 and O1", "length_Å": 2.83, "saddle_above_the_lowest_form_eV": 0.94}], "energy_above_the_lowest_form_eV": {"O2": 0.0, "O1": 0.07}, "neighbours_of_the_moving_ion": {"at_the_limiting_saddle": "1 Ga at 1.82 Å and 2 Y at 2.18 to 2.44 Å", "nearest_other_atom_there": "O at 2.56 Å", "nearest_Ga_there_had_they_not_moved": "1.62 Å", "nearest_Ga_when_it_is_on_its_lattice_site": "2 at 1.99 Å"}, "by_the_learned_potential_alone": {"barrier_in_all_three_directions_without_size_correction_eV": null, "energies_along_the_limiting_hop_without_size_correction_eV": [0.0, 0.66, 0.83, 1.13, 0.77, 0.33, 0.01], "limiting_hop_bows_by_Å": 0.3}}, "ground_state": {"method": "r²SCAN", "program": "dft", "energy_above_hull_meV_per_atom": 31, "magnetic_order": "none"}, "notes_on_the_results": {"notes": ["As the potential relaxes it in this supercell, without DFT, the vacancy is lowest at O2. It is 0.08 eV higher at O1. As DFT relaxed O2, an atom moved 0.9 Å, so its energy may be another form's.", "The barrier isn't corrected for the strain between the defect and its periodic copies, which is often worth 0.1 eV. The potential's correction, from a cell of 320 atoms (15.3 Å), wasn't applied, since the potential misses r²SCAN's energy for a form or saddle here by over 0.2 eV. By a sum over point charges, the charge's interaction with its copies makes the barrier too high by about 0.5 eV divided by the static permittivity, which wasn't calculated.", "On the potential's vacancy and saddle, r²SCAN found forces of 0.72 eV/Å (rms). Relaxing them in r²SCAN moved atoms by up to 0.88 Å. That took 7 steps for the vacancy and 1 step for the saddle.", "Of 14 candidate hops, the potential has a finished band for 9. With no correction for the cell's size, it has the limiting hop's top at 1.13 eV. The lowest hops that this calculation left to the potential are one from O2 to O2, of 2.95 Å along b, with its top at 1.63 eV; one from O2 to O2, of 3.10 Å, at 1.99 eV; one from O1 to O1, of 3.16 Å in the ac plane, at 2.21 eV. Those with no finished band include one from O2 to O1, of 3.55 Å, whose roughly relaxed middle lies at 4.06 eV.", "The easiest path, which crosses the crystal in the bc plane, takes 0.61 eV, by a calculation that rests partly on structures which only the potential relaxed.", "The potential's own barrier has no value, since the top of a hop that may decide the barrier changes from 1.10 to 0.00 eV between supercells of 80 and 320 atoms. Taken as they stand, its energies give 1.13 eV in this supercell."]}, "run_times": {"this_property": ["The learned potential PET-MAD, relaxations and nudged elastic bands for a vacancy's hops, then single points of the smaller cell in PET-OMat (79 atoms, at least 9 paths, minima and saddles relaxed again with 319 atoms): 11 min on 16 vCPUs (Intel Xeon).", "The learned potential PET-MAD, finite-difference Hessian to precondition DFT's steps, 8 runs (79 atoms): 52 to 98 s each on 4 vCPUs (AMD EPYC), summing to 9.4 min.", "r²SCAN single point, 29 runs (79 atoms, 1 k-point, charged cell): 13 to 48 s each on 4 vCPUs, summing to 14 min.", "Together these used 4.5 vCPU-hours."]}}